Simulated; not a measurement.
{"formula": "GdFe4P12", "space_group": "Im-3", "property": "plasma frequency and Fermi velocity", "method": {"name": "r²SCAN", "program": "The DFT code and BoltzTraP2 26.3.1", "known_error": "In our tests on 28 metals, its plasma frequencies missed the measured ones by 13% in the median and were mostly too high, most of all in the magnets Fe and FeSn, at 1.7 and 2.6 times the measured."}, "notes": ["BoltzTraP2 interpolated the bands from 57 irreducible k-points. The sums over the Fermi surface are at 300 K, without spin–orbit coupling. The plasma frequency is Drude's, unscreened. All electrons are taken to have one mean free path λ, which isn't calculated. Correlations that make electrons heavier are left out.", "These are the figures of the magnetic order that is given, and can change much with that order.", "The remaining notes are on the crystal's structure and ground state.", "r²SCAN puts the magnetic metals Cr, Fe and Co too low in energy beside many of their compounds, so one that has been made can seem unstable, most of all where that element is among its competing phases.", "r²SCAN can choose the wrong magnetic order in a metal."], "structure": {"cell": {"a": 7.765}, "sites": [["Gd", "2a", 0, 0, 0], ["Fe", "8c", 0.25, 0.25, 0.25], ["P", "24g", 0, 0.1501, 0.3522]], "relaxed_in": "r²SCAN", "starting_structure": "a measured one from the Crystallography Open Database"}, "values": {"plasma_frequency_eV": 1.45, "rms_fermi_velocity_1e5_m_per_s": 2.11, "resistivity_times_mean_free_path_1e-16_ohm_m2": 56.6, "spin_polarisation_of_current_percent": 17}, "ground_state": {"method": "r²SCAN", "program": "dft", "energy_above_hull_meV_per_atom": 16, "magnetic_order": "ferromagnetic"}, "notes_on_the_results": {"notes": ["The mean plasma frequency is 1.11 eV for the majority spin and 0.93 eV for the minority spin, which add in squares. In these sums the two spins have 0.22 and 0.03 states per eV and atom, with root-mean-square velocities of 1.74 and 3.71 × 10⁵ m/s. With one relaxation time, the current's spin polarisation is 17%, in favour of the majority spin."]}, "run_times": {"this_property": ["r²SCAN single point with band energies, 3 runs (17 atoms, 8×8×8 k-mesh, spin-polarised): from 15 s (bands at 24 k-points) to 50 s (bands at 320 k-points) on 16 vCPUs (AMD EPYC), summing to 81 s.", "BoltzTraP2, band interpolation and Boltzmann transport, 2 runs (17 atoms): 4 s (13 bands, 24 irreducible k-points) and 5 s (15 bands, 57 irreducible k-points) on 4 vCPUs (AMD EPYC).", "Together these used 22 vCPU-minutes."]}}